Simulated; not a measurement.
{"step": "Co(Cp)* + H* → Co* + CpH*", "abbreviations": {"CpH": "cyclopentadiene, C5H6", "Cp": "cyclopentadienyl, C5H5"}, "face": "CoSi(100)", "about": "Part of a network of reactions for the thermal atomic layer deposition of CoSi on itself. The slab was cut from the crystal at rev-vdW-DF2's lattice (a = 4.419 Å), and is 7.5 Å thick, with its lowest 50% of atoms held and Co and Si outermost. In rev-vdW-DF2 it had the lowest surface energy, by only 1 to 3%, of 29 endings of 6 low-index faces that aren't polar, each in its smallest cell, at chemical potentials midway between those of the film's equilibria with its two neighbouring solids. In rev-vdW-DF2's tests of this slab with Cl, CO and an adatom, a finer k-mesh than the energies' moved an energy of adsorption by up to 0.008 eV (0.5%), a wider cell (where the site was the same) by 0.005 eV (0.3%), and more held layers by 0.01 eV (0.7%), where the percentages are of those energies' mean size. The clean slab has no moment in rev-vdW-DF2, but r²SCAN+rVV10 has a magnetic state that is 20 meV an atom lower, which isn't used.", "method": "Plane-wave PAW DFT in our DFT code. rev-vdW-DF2 made the structures and vibrations, from starts that learned potentials proposed, and r²SCAN+rVV10, optB88-vdW and RPBE are single points on those structures. optB88-vdW is close kin to rev-vdW-DF2, so their agreement shows little, and RPBE has no dispersion, so it binds large fragments too weakly. A star marks what is adsorbed. Each fragment is alone in its cell on a clean face, where a film that grows is crowded and rough. Energies are electronic, with no zero-point energy unless they say so. The slab is Co48Si48, with its lowest 48 atoms held, in a cell of 1.17 nm² by 25 Å, with a dipole correction. Its k-mesh is 2×2 shifted for structures and 3×3 for energies, which are extrapolated from a Gaussian smearing of 0.2 eV. Each energy had a search for lower electronic states. rev-vdW-DF2's also tested for a magnet, and the other methods have spin only where it found one. Wavenumbers are with the slab held still, so by the reduced mass the stretch of a bond to one of its atoms is too low, by up to about half where that atom is much the lighter. Reactants and products are each at their lowest found, and apart, from runs that aren't among those timed here. Atoms count as bonded within 1.22 times the sum of their covalent radii plus 0.1 Å, and hollows of different stacking aren't told apart.", "search": "The learned potential PET-MAD began 64 scans, and refined the lowest, which it also tried at 24 other places. Another learned potential climbed from 32 copies of the lowest tops. DFT tried 1 of the lowest paths, and a lower one may exist. Moves between sites and conformers are taken to be faster than the step. One calculator jumped between all these structures, which is the likely cause of any warning on its trajectory's energy.", "known_errors": ["Against 15 barriers of small molecules on Ru, Rh, Ir and NiAl, derived from measurements (three are those of functionals that match molecular beams, one of them RPBE), the mean absolute error was 0.41 eV (46% of the mean size) in rev-vdW-DF2, 0.50 (55%) in r²SCAN+rVV10, 0.35 (39%) in optB88-vdW and 0.16 (18%) in RPBE. On average rev-vdW-DF2 put the 7 from the gas 0.56 eV (77%) too low, the 5 splittings on the surface 0.29 eV (31%) too low and the 3 recombinations 0.28 eV (22%) too high. In rev-vdW-DF2, 29 differences between them of over 0.2 eV (0.87 on average) were 58% off, and 86% had the right sign. So rev-vdW-DF2 missed our pass mark (0.2 eV and 25%, with differences under 50% off and 85% right in sign). RPBE met it. Trends between faces are barely tested. No measured case had a halogen, a precursor or a large ligand, or was on Mo or a silicide.", "In all 26 whole reactions that were checked against tabulated enthalpies (of metal halides, carbonyls and RuO₄), all four methods put the way from the gaseous precursor to the film too far uphill, by a mean 1.6 to 1.9 eV a molecule (47% to 57% of the mean size). Their spread doesn't show this error, and how it's shared among the steps is unknown.", "A random 162 steps were searched again on PET-MAD alone, about three times as hard and from another seed. In rev-vdW-DF2 its top was over 0.1 eV lower (about 14% of a typical barrier) in 24, and that much higher in 11. Only 10 of the lower ones were converged saddles that lead to the products, and those were at most 0.5 eV lower.", "As a test of the program alone, VASP made r²SCAN+rVV10 single points on the same structures for 1099 steps of smaller fragments without spin. Its barriers differed from our DFT code's by a mean 0.004 eV (0.6% of their mean size), and by at most 0.03."], "outcome": "The top is a saddle that was converged on DFT's forces, with a negative curvature along its mode. DFT relaxations from its two sides gave the structures before and after it. Those could stop at 0.05 eV/Å, so either may be a shelf and no true minimum. It's the highest point of a path of several stages, not all of which DFT followed.", "reaction_energy_eV": {"rev-vdW-DF2": 1.49, "r²SCAN+rVV10": 1.79, "optB88-vdW": 1.47, "RPBE": 1.51, "range": "0.32 eV, 20% of their mean size (0.32 eV without RPBE)", "signs": "agree"}, "in_rev-vdW-DF2": {"apart": {"Co(Cp)*": "Co to 3 Co and 2 Si", "H*": "H to 1 Co and 1 Si", "Co*": "Co to 3 Co and 2 Si", "CpH*": "C to 1 Co (×3); C to 1 Si"}, "along_the_path": {"before": {"eV_against_the_top_on_the_structures_mesh": -0.86, "parting_Co1–C10_Å": 2.2, "forming_C2–H12_Å": 1.18, "bonded": "Co to 3 Co and 2 Si; C to 1 Co (×2); C to 1 Co and 1 Si (×2)"}, "top": {"eV_against_the_top_on_the_structures_mesh": 0.0, "parting_Co1–C10_Å": 2.9, "forming_C2–H12_Å": 1.11, "bonded": "Co to 1 Co and 4 Si; C to 1 Co (×2); C to 1 Co and 1 Si (×2)"}, "after": {"eV_against_the_top_on_the_structures_mesh": -0.45, "parting_Co1–C10_Å": 4.12, "forming_C2–H12_Å": 1.11, "bonded": "Co to 2 Co and 2 Si; C to 1 Co (×2); C to 1 Co and 1 Si (×2)"}}, "at_the_top": {"bonds_to_the_slab_Å": {"Co1–Co(s)": [2.19], "Co1–Si(s)": [2.37, 2.56, 2.86, 2.86], "C4–Co(s)": [2.2], "C6–Si(s)": [2.07], "C6–Co(s)": [2.19], "C8–Si(s)": [2.06], "C8–Co(s)": [2.15], "C10–Co(s)": [2.03]}, "own_bonds_Å": {"C2–C4": 1.53, "C4–C6": 1.51, "C6–C8": 1.58, "C2–C10": 1.51, "C8–C10": 1.46}, "bader_charge_e": -0.88, "bader_charges_e": {"Co1": 0.14, "C2": 0.03, "C4": -0.17, "C6": -0.41, "C8": -0.44, "C10": -0.14}, "work_function_eV": {"clean": 4.79, "with_it": 4.11}, "d_band_centre_of_the_bonded_atoms_when_clean_eV": -1.2, "moment_of_the_cell_μB": 2.5, "largest_move_of_a_slab_atom_Å": 0.21, "wavenumbers_cm-1": "84i 95 134 160 169 222 278 326 354 456 538 678 700 752 830 860 882 893 939 962 989 1030 1039 1120 1139 1184 1218 1279 1286 1410 2844 2885 2926 2973 2992 3034", "structure_Å": "Co1 0.00 0.00 1.12; C2 2.55 -2.16 2.30; H3 2.79 -2.28 3.37; C4 3.30 -3.22 1.49; H5 4.34 -3.35 1.82; C6 2.51 -4.49 1.63; H7 2.74 -5.18 2.46; C8 1.04 -3.94 1.73; H9 0.27 -4.58 2.15; C10 1.09 -2.52 2.06; H11 0.34 -2.15 2.77; H12 2.81 -1.12 2.03; Co(s) -0.14 -0.16 -1.05; Si(s) -1.06 2.07 -0.55; Si(s) 1.99 -0.99 -0.67; Si(s) -1.66 -1.62 0.04; Si(s) 1.49 1.58 0.17; Co(s) 3.09 -3.16 -0.70; Si(s) 1.42 -4.82 -0.09; Co(s) 3.52 -5.64 0.06; Co(s) 0.50 -2.62 0.12"}}, "doubts": ["Some of these results are doubtful; see the notes after them."], "notes_on_the_results": {"doubts": ["Co* has a moment, but r²SCAN+rVV10 would make the whole slab a magnet. So that method ran without spin, and its energy includes rev-vdW-DF2's change with spin, of -0.08 eV.", "The top has a moment, but r²SCAN+rVV10 would make the whole slab a magnet. So that method ran without spin, and its energy includes rev-vdW-DF2's change with spin, of -0.34 eV."]}, "run_times": ["a search for a fragment's poses with the learned potential PET-MAD (107 atoms): 721 s on 16 vCPUs (AMD EPYC).", "a search for a step's saddles with the learned potential PET-MAD (108 atoms): 6,791 s on 16 vCPUs (AMD EPYC).", "rev-vdW-DF2 search for a saddle and its ends in our DFT code, with the learned potential PET-MAD choosing the steps (108 atoms): 2,268 s on 16 vCPUs (AMD EPYC).", "rev-vdW-DF2 relaxation of a slab in our DFT code (96 atoms): 26 s on 16 vCPUs (AMD EPYC).", "rev-vdW-DF2 single point on a slab in our DFT code, with a search for lower electronic states, 3 runs (96 to 108 atoms): 18 to 381 s each on 16 vCPUs (AMD EPYC).", "r²SCAN+rVV10 single point on a slab in our DFT code, with a search for lower electronic states, 2 runs (96 to 108 atoms): 173 to 252 s each on 16 vCPUs (AMD EPYC, Intel Xeon).", "optB88-vdW single point on a slab in our DFT code, with a search for lower electronic states (96 atoms): 42 s on 16 vCPUs (AMD EPYC).", "RPBE single point on a slab in our DFT code, with a search for lower electronic states (96 atoms): 36 s on 16 vCPUs (AMD EPYC).", "searches for saddles and their ends with a learned potential, and not DFT (108 atoms): 9 s on one shared H100.", "rev-vdW-DF2 single point on a slab in our DFT code, with a search for lower electronic states (108 atoms): 449 s on 32 vCPUs (AMD EPYC).", "optB88-vdW single point on a slab in our DFT code, with a search for lower electronic states (108 atoms): 649 s on 32 vCPUs (AMD EPYC).", "RPBE single point on a slab in our DFT code, with a search for lower electronic states (108 atoms): 763 s on 32 vCPUs (AMD EPYC).", "rev-vdW-DF2 force constants of an adsorbate by finite differences in our DFT code, 2 runs (108 atoms): 1,412 to 1,585 s each on 16 vCPUs (AMD EPYC)."]}